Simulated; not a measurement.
{"formula": "Na2O2", "space_group": "P-62m", "property": "relaxed structure and ground state", "method": {"name": "PBEsol", "program": "dft", "in_general": "The crystal is relaxed with density functional theory in a plane-wave PAW code, using PBEsol, a GGA functional, with spin. DFT starts from a learned potential's guess (PET-MAD or PET-OMat) where that lies near the starting structure, and from the starting structure too where the guess goes far. A few collinear magnetic orders are tried wherever a moment survives, and the relaxation keeps the starting symmetry unless such an order lowers it. All this is at 0 K, for perfectly ordered crystals, without zero-point energy, spin–orbit coupling, a Hubbard U or long-range dispersion forces."}, "notes": ["Its formula, as written here, counts as 2 formula units."], "values": {"volume_Å3_per_atom": 12.28, "density_g_per_cm3": 2.64, "formation_energy_eV_per_atom": -1.086, "band_gap_eV": 1.88, "least_direct_gap_eV": 2.33, "magnetic_order": "none"}, "structure": {"cell": {"a": 6.195, "c": 4.433}, "sites": [["Na", "3f", 0.2995, 0, 0], ["Na", "3g", 0.6338, 0, 0.5], ["O", "2e", 0, 0, 0.3297], ["O", "4h", "1/3", "2/3", 0.1721]], "relaxed_in": "PBEsol", "starting_structure": "a measured one from the Crystallography Open Database", "before_relaxation": {"space_group": "P-62m", "cell": {"a": 6.22, "c": 4.47}, "sites": [["Na", "3f", 0.276, 0, 0], ["Na", "3g", 0.634, 0, 0.5], ["O", "2e", 0, 0, 0.333], ["O", "4h", "1/3", "2/3", 0.167]]}}, "measured": ["Measured at an unlisted temperature: a = 6.220 Å and c = 4.470 Å (Tallman et al., Journal of the American Chemical Society 79, 2979, 1957; COD 4124685). The relaxed volume is 1.6% smaller. In the measured cell, the relaxed fractional coordinates put every atom within 0.15 Å of its measured place."], "notes_on_the_results": {"notes": ["Relaxed Na₂O₂ (its formula unit is taken as NaO): space group P-62m, 12 atoms in the primitive cell, 12.28 Å³ per atom, 2.64 g/cm³", "Neighbours: Na1 has 6 O (4 at 2.31 and 2 at 2.36 Å). Na2 has 6 O (2 at 2.39 and 4 at 2.45 Å). O1 has 1 O at 1.51 Å and 6 Na (3 at 2.36 and 3 at 2.39 Å). O2 has 1 O at 1.53 Å and 6 Na (3 at 2.31 and 3 at 2.45 Å). The shortest Na–Na distance is 3.03 Å.", "DFT ends in this structure both from the starting structure and from a learned potential's guess.", "Formation energy: −1.086 eV per atom, from bcc Na (space group Im-3m) and O₂ molecules.", "Magnetism: no moments survive from a start with parallel spins.", "Band gap (PBEsol): 1.88 eV, indirect, from Γ to A. The least direct gap is 2.33 eV, at A."]}, "run_times": {"this_calculation": ["PBEsol single point, 3 runs (12 atoms): from 7 s (80 k-points, spin-polarised) to 9 s (324 k-points) on 4 vCPUs (Intel Xeon), summing to 23 s.", "PBEsol relaxation, 2 runs (12 atoms, 80 k-points): 5 s (7 steps) and 5 s (5 steps) on 4 vCPUs (AMD EPYC).", "PBEsol single point with band energies, 2 runs (12 atoms, 80 k-points): 4 s (bands at 6 k-points) and 6 s (bands at 69 k-points) on 4 vCPUs (AMD EPYC).", "Together these used 2.9 vCPU-minutes."]}}